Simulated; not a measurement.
{"formula": "LaPd4Sn2", "space_group": "I4/mcm", "property": "relaxed structure and formation energy", "method": {"name": "r²SCAN", "program": "dft", "known_error": "On alloys and other crystals with few anions or none in our tests, it missed measured formation enthalpies by 0.05 eV per atom and volumes by 1.5% on average. Its competing phases and elements may have used any of our builds. Put on one zero, their energies agreed within 0.13 meV per atom in nine of ten, but about one magnetic run in fifty ended in another state."}, "notes": ["A learned potential took the relaxation's first steps, and DFT finished it. No distortion of lower symmetry was looked for, except any that an order of spins or orbitals brings, so the crystal may be unstable against one.", "The values with spin–orbit coupling rest on a further run, with no atom moved. All the others leave it out.", "The hull is built from a list of measured and predicted phases of these elements, in the same method. Most of those were relaxed by a learned potential and then loosely by DFT, which in a few left the potential's cell as it was.", "In our tests the cohesive energies of 22 transition metals missed by 0.4 eV per atom on average, and a compound carries its elements' errors in proportion.", "The states at the Fermi level are averaged over about 0.1 eV.", "The formation energy is relative to double hcp La, fcc Pd (ferromagnetic in r²SCAN, unlike the real metal; the moments lower that metal by about 10 meV per Pd atom) and grey Sn.", "Our list of phases has no other structure of this formula, so none was compared.", "r²SCAN puts grey tin, the reference for Sn, about 0.1 eV per atom too far below white tin, the metal (against the real difference in Mehl et al., arXiv:2010.07168). So a metal's formation energy can be about 0.1 eV too high for each Sn atom, as our fit to measured intermetallics also finds, with a wide scatter. That changes its energy above the hull only where elemental Sn is a competing phase."], "values": {"formation_energy_eV_per_atom": -0.745, "energy_above_hull_meV_per_atom": 19, "cohesive_energy_eV_per_atom": 4.58, "band_gap_eV": 0.0, "states_at_fermi_level_per_eV_per_atom": 0.48, "unenhanced_sommerfeld_coefficient_mJ_per_K2_per_mol_of_atoms": 1.12, "density_g_per_cm3": 9.51, "volume_Å3_per_atom": 20.01, "magnetic_order": "none", "formation_energy_with_spin_orbit_eV_per_atom": -0.741, "band_gap_with_spin_orbit_eV": 0.0, "states_at_fermi_level_with_spin_orbit_per_eV_per_atom": 0.48, "dimensions_of_bonding": 3, "is_polar": false, "nearest_neighbours_Å": {"Pd–Sn": 2.69, "La–Pd": 3.18}, "neighbours": {"La": "8 Pd at 3.18 Å and 8 Sn at 3.74 Å", "Pd": "4 Sn (1 at 2.69, 2 at 2.78 and 1 at 2.93 Å), 4 Pd (2 at 2.78, 1 at 2.81 and 1 at 2.84 Å) and 2 La at 3.18 Å", "Sn": "8 Pd (2 at 2.69, 4 at 2.78 and 2 at 2.93 Å), 1 Sn at 3.50 Å and 4 La at 3.74 Å"}, "lowest_mixture_of_other_formulas": [{"formula": "LaPd3Sn2", "space_group": "Pnma", "share_of_atoms": 0.514, "formation_energy_eV_per_atom": -0.813, "structure_is_by_analogy": true}, {"formula": "La2Pd9Sn3", "space_group": "Cmcm", "share_of_atoms": 0.4, "formation_energy_eV_per_atom": -0.752, "structure_is_by_analogy": true}, {"formula": "Pd2Sn", "space_group": "Pnma", "share_of_atoms": 0.086, "formation_energy_eV_per_atom": -0.528, "structure_is_from": "the Materials Project"}], "energy_above_that_mixture_meV_per_atom": 19}, "structure": {"cell": {"a": 8.042, "c": 8.661}, "sites": [["La", "4a", 0, 0, 0.25], ["Pd", "16l", 0.1447, 0.6447, 0.1622], ["Sn", "8h", 0.346, 0.846, 0]], "relaxed_in": "r²SCAN", "before_relaxation": {"source": "a guess, made by putting other elements into another crystal's structure, and relaxing or resizing it with learned potentials", "space_group": "I4/mcm", "cell": {"a": 8.037, "c": 8.673}, "sites": [["La", "4a", 0, 0, 0.25], ["Pd", "16l", 0.1456, 0.6456, 0.1616], ["Sn", "8h", 0.3473, 0.8473, 0]]}}, "notes_on_the_results": {"notes": ["The relaxed crystal is itself among the listed phases, one built by analogy with a form of LaNi₄Sn₂.", "No lower state came from starting with parallel spins."]}, "run_times": {"relaxation_and_ground_state": ["The learned potential PET-MAD, first guess at the structure, which DFT may not use (14 atoms): 9 s on 4 vCPUs (AMD EPYC).", "r²SCAN single point, 5 runs (14 atoms): from 9 s (5×5×5 k-mesh, light settings) to 71 s (32 k-points, spin-polarised) on 4 vCPUs (Intel Xeon), summing to 2.4 min.", "r²SCAN relaxation (14 atoms, 192 k-points, 5 steps): 20 s on 16 vCPUs (Intel Xeon).", "r²SCAN single point with band energies (14 atoms, 192 k-points, bands at 94 k-points): 16 s on 16 vCPUs (Intel Xeon).", "r²SCAN single point with density of states (14 atoms, 4×4×4 k-mesh, 8×8×8 k-mesh for the density of states): 41 s on 4 vCPUs (Intel Xeon).", "r²SCAN+SOC single point with density of states (14 atoms, 4×4×4 k-mesh, 8×8×8 k-mesh for the density of states): 34 s on 16 vCPUs (Intel Xeon).", "Together these used 32 vCPU-minutes."]}}